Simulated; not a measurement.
{"formula": "Sc2Ga3", "space_group": "Fdd2", "property": "electric field gradients and quadrupole couplings", "method": {"name": "r²SCAN", "program": "dft", "known_error": "In our tests on 74 crystals, 83 quadrupole couplings of various elements lay typically 10% from the measured ones, and within 25% four times in five, though small ones can be far off."}, "notes": ["The gradients are for atoms at rest. Vzz is the tensor's principal value of largest size. A coupling is the size of eQVzz/h, for the isotope's tabulated quadrupole moment Q (Stone, IAEA, INDC(NDS)-0833, 2021). A site's number counts its element's sites in the structure's order."], "caution": "Some of these results are doubtful; see the notes after them.", "structure": {"cell": {"a": 9.559, "b": 13.856, "c": 5.523}, "sites": [["Sc", "16b", 0.073, 0.1974, 0], ["Ga", "8a", 0, 0, 0.1488], ["Ga", "16b", 0.0676, 0.1175, 0.5073]], "relaxed_in": "r²SCAN", "starting_structure": "a calculated one, made by putting other elements into a structure from the Materials Project or the Crystallography Open Database and relaxing it with the learned potential PET-OMat"}, "values": {"sites": {"Sc": {"Vzz_1e21_V_per_m2": -0.55, "asymmetry": 0.18, "isotope": "45Sc", "quadrupole_coupling_size_MHz": 2.93, "highest_NQR_line_MHz": 0.626}, "Ga1": {"Vzz_1e21_V_per_m2": 3.21, "asymmetry": 0.62, "Vzz_axis": "along c", "isotope": "69Ga", "quadrupole_coupling_size_MHz": 13.3, "highest_NQR_line_MHz": 7.05}, "Ga2": {"Vzz_1e21_V_per_m2": 6.87, "asymmetry": 0.68, "Vzz_axis": "at 36° to its shortest bond (to Ga)", "isotope": "69Ga", "quadrupole_coupling_size_MHz": 28.4, "highest_NQR_line_MHz": 15.3}}}, "ground_state": {"method": "r²SCAN", "program": "dft", "energy_above_hull_meV_per_atom": 19, "magnetic_order": "none"}, "notes_on_the_results": {"notes": ["By Löwdin's projections, Ga1's p orbital along the axis of Vzz holds 0.78 electrons, and the two across it 0.82 each on average; Ga2's p orbital along the axis of Vzz holds 0.65 electrons, and the two across it 0.89 each on average. These counts move charge from anions to cations, so they compare only between sites with like neighbours, and to about 0.03 electron. In our tests such counts followed large changes of a gradient, but not always those of about 10%.", "At Sc, a coarser mesh of k-points may change the gradient by up to a quarter, or by 0.04 × 10²¹ V/m² where it is small."]}, "run_times": {"this_property": ["r²SCAN single point with electric field gradients, 2 runs (10 atoms): 22 s (1,080 k-points) and 41 s (2,160 k-points) on 16 vCPUs (AMD EPYC).", "r²SCAN single point (10 atoms, 504 k-points): 52 s on 4 vCPUs (AMD EPYC).", "Together these used 20 vCPU-minutes."]}}